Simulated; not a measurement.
{"material": "amorphous Al₈₅Si₁₅ oxynitride with 50% N", "nominal_atomic_percent": {"Al": 37.61, "N": 27.88, "O": 27.88, "Si": 6.64}, "how_its_cells_were_made": "The learned potential PET-MAD-S 1.6 cooled 6 melts of about 103 atoms (starting temperature 3500 to 3700 K) at 76 to 81 K/ps, with its pressure corrected to DFT's, to 45% of their starting temperature, and then to 300 K in a few ps. VASP, in r²SCAN+rVV10 without spin, then relaxed each glass's atoms and volume at 0 K. Springs kept the hot anions from pairing. So fast a quench leaves more disorder than a real glass has, and the composition may really crystallise or unmix.", "cell": "Number 4 of 6. One cell's values scatter about the glass's.", "atoms_in_the_cell": {"Al": 39, "N": 29, "O": 29, "Si": 7}, "structure": {"method": "A learned potential's quench, last relaxed in r²SCAN+rVV10 by our DFT code.", "cubic_cell_side_angstrom": 10.482, "positions_angstrom": {"Al": [[7.4, 8.87, 5.87], [2.03, 7.35, 0.56], [8.62, 1.61, 6.85], [5.2, 2.71, 0.66], [3.52, 4.62, 9.65], [3.79, 0.19, 4.57], [7.63, 5.2, 7.03], [3.25, 0.69, 1.96], [1.5, 9.64, 6.54], [3.45, 1.28, 9.21], [0.49, 5.66, 9.67], [5.8, 6.03, 4.45], [10.32, 7.63, 5.27], [3.76, 5.11, 2.31], [1.16, 2.82, 8.89], [7.75, 1.18, 1.66], [7.76, 2.83, 8.99], [3.61, 3.22, 4.3], [4.81, 9.94, 6.84], [10.17, 6.84, 2.23], [3.84, 8.68, 9.1], [2.13, 6.52, 7.69], [6.14, 3.42, 6.01], [6.58, 5.03, 9.8], [3.09, 3.42, 6.92], [4.7, 6.01, 7.25], [9.39, 8.26, 0.29], [6.86, 7.89, 8.75], [9.07, 5.19, 4.15], [5.53, 10.29, 10.23], [3.91, 8.02, 3.01], [7.28, 8.67, 2.88], [8.69, 10.46, 9.6], [6.51, 3.61, 3.21], [0.07, 5.27, 6.64], [9.53, 3.81, 0.82], [9.84, 0.17, 4.76], [1.26, 10.22, 10.2], [1.28, 9.39, 3.34]], "N": [[0.08, 0.31, 3.14], [3.18, 5.22, 6.58], [4.35, 1.09, 0.51], [0.11, 6.94, 0.41], [7.31, 0.05, 3.01], [1.27, 6.59, 5.83], [6.04, 5.35, 6.15], [10.02, 4.92, 2.3], [0.53, 9.26, 5.08], [8.83, 1.41, 8.62], [4.6, 10.41, 8.61], [3.7, 6.82, 1.49], [10.45, 6.44, 8.09], [3.15, 9.68, 3.1], [2.29, 5.96, 9.51], [7.59, 3.26, 7.15], [8.14, 0.18, 5.63], [5.51, 8.31, 10.03], [5.53, 10.45, 5.21], [3.1, 10.26, 6.22], [0.63, 3.64, 7.32], [4.93, 4.37, 3.53], [2.35, 4.85, 3.63], [10.41, 3.95, 4.69], [2.49, 8.93, 10.23], [3.09, 3.05, 8.73], [8.55, 8.58, 9.11], [4.06, 6.92, 4.47], [9.34, 2.05, 1.32]], "O": [[1.2, 2.79, 2.49], [10.25, 1.51, 5.94], [6.27, 5.96, 0.77], [2.19, 2.67, 5.46], [3.99, 4.04, 0.83], [4.5, 2.86, 5.95], [0.53, 9.1, 7.91], [6.12, 3.16, 9.69], [0.41, 3.89, 10.12], [8.27, 4.23, 10.08], [3.7, 1.67, 3.44], [9.6, 6.88, 3.92], [3.7, 7.56, 7.7], [7.22, 0.24, 0.16], [8.56, 8.02, 1.81], [7.01, 7.84, 4.46], [8.98, 8.09, 6.5], [1.2, 7.84, 2.48], [7.38, 5.05, 3.7], [7.31, 6.16, 8.52], [6.27, 8.64, 7.22], [1.6, 1.05, 9.05], [4.97, 5.35, 8.91], [6.81, 2.41, 4.54], [1.61, 0.83, 1.15], [6.58, 2.6, 1.79], [5.67, 8.16, 2.24], [10.05, 9.92, 0.15], [8.94, 5.54, 5.98]], "Si": [[9.76, 8.01, 7.97], [0.3, 1.48, 2.01], [2.72, 5.98, 5.03], [0.62, 2.9, 5.81], [0.79, 4.17, 3.23], [5.29, 7.24, 0.89], [6.87, 0.67, 4.52]]}}, "density": {"method": "The volume that VASP's r²SCAN+rVV10 gave after the learned potential's quench.", "known_error": "It was 4% from the measured density (root mean square) in 45 oxide glasses and dense films.", "g_per_cm3": 3.06}, "thermal_conductivity": {"method": "Calculated by the harmonic theory of Allen and Feldman, in r²SCAN+rVV10 without spin, by our plane-wave PAW DFT code. That relaxed the cell's atoms again at its volume, to 0.003 eV/Å, and found its force constants by perturbation theory, at 500 eV and Γ. They were interpolated to 4×4×4 wavevectors, with the long-ranged forces of the Born charges. A mode's diffusivity sums its couplings to the others by the heat flux, and we gave that sum's delta function a Gaussian's standard deviation of 1.6 meV, which is four spacings of the lower half of the modes. The modes have Bose–Einstein statistics, and the structure is frozen at every temperature. Anharmonicity, the long free paths of sound waves, any electrons' heat and a film's interfaces are left out.", "known_error": "It usually reads low, and it failed its check on films. For about 55 bulk oxide glasses at room temperature, it gave a median 0.8 of the measured value, and 0.65 to 1.1 for eight in ten. About a quarter of those were measured as diffusivities, which we multiplied by our own heat capacities. For 19 oxide and nitride films the median was 0.8 too, but that range was 0.5 to 1.6, and it predicted the changes between one laboratory's films no better than assuming none. In–Zn and In–Ga–Zn oxides read 0.45 to 0.75, and no oxide of Hf or Zr could be checked. Other temperatures are nearly unchecked, and the cold values can be much lower still, as Si₃N₄'s was at 100 K.", "cautions": ["Some of these results are doubtful; see the notes after them."], "at_300_k_w_per_m_k": 1.51, "along_x_y_and_z_at_300_k_w_per_m_k": [1.5, 1.43, 1.6], "by_temperature_w_per_m_k": {"100 K": 0.565, "150 K": 0.912, "200 K": 1.18, "250 K": 1.37, "300 K": 1.51, "400 K": 1.69, "500 K": 1.8, "600 K": 1.86}, "notes_on_the_results": {"cautions": ["In this cell, halving or doubling the Gaussian changes the value at 100 K by 15%."]}}, "dielectric_response": {"method": "Perturbation theory in r²SCAN+rVV10 by our DFT code, on a shifted 2×2×2 mesh, with the ions' part from the harmonic modes at Γ. One soft mode can dominate that part in a cell.", "known_error": "These weren't themselves checked against measurements. In 356 oxide cells both constants were a median 2% above those of a method in VASP, whose static constant erred by about 25% against measured oxides. That one was 1.6 to 1.8 times too high for five of nine films with much La or Zr, and only 0.4 to 0.6 of the four highest measured constants, those of Nb₂O₅, SrTa₂O₆, LaLuO₃ and a bismuth borate.", "electronic_dielectric_constant": 3.51, "static_dielectric_constant": 8.94, "mean_born_charges_e": {"Al": 2.69, "N": -2.31, "O": -2.03, "Si": 3.01}}, "run_times": ["r²SCAN+rVV10 relaxation, perturbation theory with a field and Allen–Feldman sums in our DFT code (104 atoms): 380 s on 16 vCPUs (AMD EPYC)."]}